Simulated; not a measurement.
{"formula": "Y3AgO6", "space_group": "P-1", "property": "refractive index and optical absorption", "method": {"name": "r²SCAN by independent particles, moved to HSE06's gap, without excitons, local fields, phonons or spin–orbit coupling", "program": "dft", "known_error": "In our tests on 54 crystals with direct gaps over 1.2 eV, it missed the refractive index measured below the gap by 3% on average, while Abbe numbers were about a quarter too high, and absorption near the edge was often only half the measured."}, "notes": ["The onsets share the error of HSE06's gap. In our one test on a compound with trivalent Cu, Ag or Au, the mixed-valent AgO, HSE06's gap was a few tenths of an eV narrower than the measured one, though it often overstates other metals' gaps between d levels.", "Coordinates of k are in the reciprocal axes of the conventional cell.", "The remaining notes are on the crystal's structure and ground state.", "In our tests on oxides and fluorides of Cu or Ag that is beyond divalent, the gap in r²SCAN was typically 45 to 65% narrower than HSE06's, which may itself be too wide."], "values": {"refractive_index_at_long_wavelengths": 2.21, "electronic_permittivity": 4.87, "refractive_index_at_589_nm": 2.36, "refractive_index_at_589_nm_by_polarisation": {"at 36° from a": 1.98, "at 26° from c": 2.48, "at 16° from b": 2.59}, "birefringence_at_long_wavelengths": 0.442, "birefringence_at_589_nm": 0.611, "abbe_number": null, "onset_of_direct_absorption_at_1_per_μm_eV": 2.68, "onset_above_band_gap_eV": 0.22, "onset_of_direct_absorption_at_10_per_μm_eV": 3.03, "direct_absorption_at_589_nm_per_μm": 0, "efficiency_of_an_ideal_solar_cell_0.5_μm_thick_by_direct_absorption_percent": 8.2}, "structure": {"cell": {"a": 3.565, "b": 5.534, "c": 7.016, "alpha": 90.11, "beta": 102.85, "gamma": 91.29}, "sites": [["Ag", "1a", 0, 0, 0], ["Y", "1b", 0, 0, 0.5], ["Y", "2i", 0.3862, 0.4685, 0.2351], ["O", "2i", 0.1296, 0.8002, 0.7879], ["O", "2i", 0.1662, 0.3134, 0.8935], ["O", "2i", 0.4773, 0.7436, 0.4714]], "relaxed_in": "r²SCAN", "starting_structure": "a guess, made by putting other elements into another crystal's structure, and relaxing or resizing it with learned potentials"}, "ground_state": {"method": "r²SCAN", "program": "dft", "energy_above_hull_meV_per_atom": 0, "magnetic_order": "none"}, "notes_on_the_results": {"notes": ["Every transition is moved up by 1.08 eV, which makes the least direct gap 2.62 eV, as in HSE06. The band gap in HSE06 is 2.46 eV, and without phonons nothing is absorbed between the two.", "The transition across r²SCAN's least direct gap, at a point near k = (0.04, 0.49, −0.02), is weak: its Kane energy 2|p|²/m is 0.03 eV, as a mean over polarisations. The first transition at that point whose mean Kane energy is 1 eV or more lies 1.50 eV higher.", "Some polarisation reaches 1 per μm at 2.64 eV, and at 3.01 eV all of them do, a spread of 0.37 eV. The first polarisation lies at 32° from c and the last at 36° from a, 89° apart.", "Up to 10 eV, the mean ε₂, smoothed, has peaks of 5.3 at 3.6 eV, 2.3 at 5.1 eV and 3.1 at 5.8 eV.", "The mean index rises by 0.1927 from 656 to 486 nm, for an Abbe number of 7.1, which doesn't count, since the crystal absorbs at or near those wavelengths.", "Sunlight (AM1.5G) offers 6.7 mA/cm² above the band gap of 2.46 eV, of which a film 500 nm thick on a mirror, with no reflection at its front, absorbs 4.1 by direct transitions. With only the radiative loss of a perfect absorber with that gap, a film's efficiency would be 8.2%.", "In hindsight, the test on AgO probably shows no error of HSE06's."]}, "run_times": {"this_property": ["HSE06 single point with band energies (10 atoms, 108 k-points, bands at 9 k-points): 27 s on 16 vCPUs (AMD EPYC).", "r²SCAN single point with independent-particle optics, 2 runs (10 atoms, 128 k-points): 22 s (1 k-point for the optics, 30 empty bands) and 3.7 min (45 empty bands) on 4 vCPUs (AMD EPYC).", "Together these used 23 vCPU-minutes."]}}